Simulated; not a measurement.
{"formula": "La2ScRh4Sb3", "space_group": "P-4m2", "property": "relaxed structure and formation energy", "method": {"name": "r²SCAN", "program": "dft", "known_error": "On compounds other than oxides and halides in our tests, it missed measured formation enthalpies by 0.06 eV per atom and volumes by 1.6% on average. Its competing phases and elements may have used any of our builds. Put on one zero, their energies agreed within 0.13 meV per atom in nine of ten, but about one magnetic run in fifty ended in another state."}, "notes": ["A learned potential took the relaxation's first steps, and DFT finished it. No distortion of lower symmetry was looked for, except any that an order of spins or orbitals brings, so the crystal may be unstable against one.", "The values with spin–orbit coupling rest on a further run, with no atom moved and the spins started along c. All the others leave it out.", "The hull is built from a list of measured and predicted phases of these elements, in the same method. Most of those were relaxed by a learned potential and then loosely by DFT, which in a few left the potential's cell as it was.", "In our tests the cohesive energies of 22 transition metals missed by 0.4 eV per atom on average, and a compound carries its elements' errors in proportion.", "The states at the Fermi level are averaged over about 0.1 eV.", "A label such as Rh1 counts that element's sites, in the structure's order.", "Our list of phases has no other structure of this formula, so none was compared.", "The magnetic orders were compared without spin–orbit coupling, which is strong on Rh, and can change which is lowest."], "caution": "Some of these results are doubtful; see the notes after them.", "values": {"formation_energy_eV_per_atom": -1.01, "energy_above_hull_meV_per_atom": 44, "cohesive_energy_eV_per_atom": 5.14, "band_gap_eV": 0.0, "states_at_fermi_level_per_eV_per_atom": 0.63, "unenhanced_sommerfeld_coefficient_mJ_per_K2_per_mol_of_atoms": 1.49, "density_g_per_cm3": 8.46, "volume_Å3_per_atom": 21.59, "magnetic_order": "antiferromagnetic", "kind_of_order_is_decided_in_this_method": false, "net_moment_μB_per_formula_unit": 0.0, "formation_energy_with_spin_orbit_eV_per_atom": -1.006, "band_gap_with_spin_orbit_eV": 0.0, "states_at_fermi_level_with_spin_orbit_per_eV_per_atom": 0.64, "dimensions_of_bonding": 3, "is_polar": false, "nearest_neighbours_Å": {"Rh–Sb": 2.58, "Sc–Rh": 2.67, "La–Sb": 3.36}, "neighbours": {"La": "6 Sb (4 at 3.36 and 2 at 3.62 Å), 8 Rh (4 at 3.42 and 4 at 3.44 Å) and 2 Sc at 3.62 Å [1 more Sb at 4.06 Å]", "Sc": "4 Rh at 2.67 Å, 4 Sb at 3.13 Å and 4 La at 3.62 Å [distorted cuboctahedron]", "Rh1 and Rh2": "4 Sb at 2.64 Å, 4 Rh at 3.13 Å and 4 La at 3.44 Å", "Rh3": "3 Sb (1 at 2.58 and 2 at 2.67 Å), 2 Sc at 2.67 Å and 4 La at 3.42 Å", "Sb1": "4 Rh at 2.67 Å, 4 Sc at 3.13 Å and 4 La at 3.62 Å [distorted cuboctahedron]", "Sb2": "5 Rh (1 at 2.58 and 4 at 2.64 Å) and 4 La at 3.36 Å"}, "lowest_mixture_of_other_formulas": [{"formula": "Sc2Rh5Sb", "space_group": "Pbam", "share_of_atoms": 0.4, "formation_energy_eV_per_atom": -0.864, "structure_is_from": "Alexandria"}, {"formula": "LaRh2Sb2", "space_group": "P4/nmm", "share_of_atoms": 0.25, "formation_energy_eV_per_atom": -0.944, "structure_is_by_analogy": true}, {"formula": "LaSb", "space_group": "Fm-3m", "share_of_atoms": 0.2, "formation_energy_eV_per_atom": -1.534, "structure_is_from": "the Materials Project"}, {"formula": "LaRhSb", "space_group": "Pnma", "share_of_atoms": 0.15, "formation_energy_eV_per_atom": -1.1, "structure_is_from": "the Materials Project"}], "energy_above_that_mixture_meV_per_atom": 44}, "structure": {"cell": {"a": 4.43, "c": 11.002}, "sites": [["La", "2g", 0, 0.5, 0.2606], ["Sc", "1a", 0, 0, 0], ["Rh", "1c", 0.5, 0.5, 0.5], ["Rh", "1d", 0, 0, 0.5], ["Rh", "2g", 0, 0.5, 0.865], ["Sb", "1b", 0.5, 0.5, 0], ["Sb", "2g", 0, 0.5, 0.63]], "relaxed_in": "r²SCAN", "before_relaxation": {"source": "a calculated one from the Alexandria database", "space_group": "P-4m2", "cell": {"a": 4.404, "c": 11.24}, "sites": [["La", "2g", 0, 0.5, 0.2586], ["Sc", "1a", 0, 0, 0], ["Rh", "1c", 0.5, 0.5, 0.5], ["Rh", "1d", 0, 0, 0.5], ["Rh", "2g", 0, 0.5, 0.8627], ["Sb", "1b", 0.5, 0.5, 0], ["Sb", "2g", 0, 0.5, 0.6317]]}}, "notes_on_the_results": {"notes": ["The formation energy is relative to double hcp La, hcp Sc (ferromagnetic in r²SCAN, unlike the real metal; the moments lower that metal by about 40 meV per Sc atom), fcc Rh and rhombohedral Sb.", "The magnetic order is undecided, since the lowest states are too close to rank with confidence. DFT often gives a metal weak moments that the real one lacks, so this one's may not be real."]}, "run_times": {"relaxation_and_ground_state": ["The learned potential PET-MAD, first guess at the structure, which DFT may not use (10 atoms): 13 s on 4 vCPUs (AMD EPYC).", "r²SCAN single point, 6 runs: from 14 s (10 atoms, 144 k-points, light settings) to 85 s (20 atoms, 72 k-points, spin-polarised, light settings) on 4 vCPUs (AMD EPYC), summing to 4.7 min.", "r²SCAN single point, 6 runs (spin-polarised): from 26 s (10 atoms, 512 k-points) to 70 s (20 atoms, 256 k-points) on 16 vCPUs (AMD EPYC), summing to 4.2 min.", "r²SCAN relaxation (10 atoms, 196 k-points, spin-polarised, 8 steps): 42 s on 16 vCPUs (AMD EPYC).", "r²SCAN single point (10 atoms, 144 k-points, spin-polarised, light settings): 1.7 min on 4 vCPUs (AMD EPYC).", "r²SCAN single point, 2 runs (20 atoms, 72 k-points, spin-polarised, light settings): 97 s to 1.7 min each on 16 vCPUs (AMD EPYC).", "r²SCAN single point with band energies (20 atoms, 256 k-points, bands at 75 k-points, spin-polarised): 2.0 min on 16 vCPUs (AMD EPYC).", "r²SCAN single point with density of states (20 atoms, 50 k-points, 400-point k-mesh for the density of states, spin-polarised): 43 s on 16 vCPUs (AMD EPYC).", "r²SCAN+SOC single point with density of states (20 atoms, 50 k-points, 400-point k-mesh for the density of states): 98 s on 16 vCPUs (AMD EPYC).", "Together these used 3.8 vCPU-hours."]}}